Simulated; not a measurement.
{"formula": "Ca4Pd3Zn", "space_group": "I4/mcm", "property": "Bader charges", "method": {"name": "r²SCAN, with Bader's analysis of the density", "program": "our DFT code", "known_error": "In our tests on over 100 crystals, our DFT code's and VASP's mean charges of an element differed by 0.01 e in the median, and by about 0.3 e at most, in perchlorates, where our DFT code's match a calculation with all the electrons."}, "notes": ["Sites are numbered by element in the order of the structure's list, and are given only where an element's atoms differ by 0.05 e or more.", "A Bader charge is not an oxidation state: in a salt it's usually smaller, and in an alloy it also counts how the atoms share the space.", "Our own script averages the atoms' charges, and gives any maximum of the density on a bond between two like atoms of a non-metal or metalloid to those atoms.", "Electrons between the atoms, as in an electride, count as an atom's unless the density has a maximum there."], "values": {"mean_charges_e": {"Ca": 1.28, "Pd": -1.71, "Zn": 0.0}, "charges_of_unlike_sites_e": {"Pd1": -1.59, "Pd2": -1.78}, "mean_basin_volumes_Å3": {"Ca": 14.9, "Pd": 33.6, "Zn": 18.5}}, "structure": {"cell": {"a": 11.243, "c": 5.654}, "sites": [["Ca", "16k", 0.0839, 0.2206, 0], ["Pd", "4a", 0, 0, 0.25], ["Pd", "8h", 0.1416, 0.6416, 0], ["Zn", "4b", 0, 0.5, 0.25]], "relaxed_in": "r²SCAN", "starting_structure": "a calculated one from the Alexandria database"}, "ground_state": {"method": "r²SCAN", "program": "our DFT code", "energy_above_hull_meV_per_atom": 75, "magnetic_order": "none"}, "run_times": {"this_property": ["Our DFT code, r²SCAN single point with Bader charges (16 atoms, 320 k-points): 17 s on 16 vCPUs (Intel Xeon)."]}}